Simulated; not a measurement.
{"formula": "BaSe", "space_group": "Fm-3m", "property": "surface energy and band edges", "of": {"face": "(1 1 0)", "termination": "BaSe, with BaSe at 2.34 Å beneath it as cut"}, "method": {"name": "r²SCAN+rVV10 on a slab, with HSE06 for the band edges that are marked so", "program": "dft", "known_error": "In our tests on ten faces, ionisation energies were on average 0.4 eV off in HSE06 and 0.8 in r²SCAN, and up to 1.1 and 1.7 too low (MgO), and seven faces' affinities 0.3 and 0.4 eV off on average, and up to 0.9 and 1.2; the surface energy is untested."}, "notes": ["The band edges are the crystal's own, and leave out the face's states in the gap.", "The cut breaks 13.0 Ba–Se (3.30 Å) bonds per nm², for the two new faces together.", "The slab is bare and stoichiometric. A learned potential (PET-OMat) chose its cut and starting positions, from which r²SCAN+rVV10 relaxed it, with its middle held. A reconstruction may have been missed.", "The remaining notes are on the crystal's structure and ground state.", "The gap in r²SCAN+rVV10 is typically 20 to 30% too narrow, by our tests."], "structure": {"cell": {"a": 6.609}, "sites": [["Ba", "4a", 0, 0, 0], ["Se", "4b", 0.5, 0.5, 0.5]], "relaxed_in": "r²SCAN+rVV10", "starting_structure": "a measured one from the Crystallography Open Database", "slab": {"atoms": 20, "thickness_A": 23.4, "surface_cell": {"a": 4.67, "b": 6.61, "gamma": 90.0}}}, "values": {"surface_energy_J_per_m2": 0.79, "ionisation_energy_eV": 4.59, "electron_affinity_eV": 2.29, "ionisation_energy_hse06_eV": 4.87, "electron_affinity_hse06_eV": 2.07, "gap_at_face_eV": 1.76, "filled_surface_states_above_valence_top_eV": 0.55, "tensile_surface_stress_averaged_over_directions_N_per_m": 0.5, "outer_atoms_move_out_from_slab_middle_A": {"Ba": -0.13, "Se": -0.08}}, "measured": ["Measured on BaSe (cubic, Fm-3m): electron affinity 0.95 eV (298 K).", "Measured on BaSe (cubic, Fm-3m): ionisation energy 4.7 eV (298 K, photoelectric threshold)."], "ground_state": {"method": "r²SCAN+rVV10", "program": "dft", "energy_above_hull_meV_per_atom": 0, "magnetic_order": "none"}, "notes_on_the_results": {"notes": ["Another cut of this face gives 0.65 J/m²."]}, "run_times": {"this_property": ["The learned potential PET-OMat, first guess at the structure, which DFT may not use (2 atoms): 13 s on 4 vCPUs (AMD EPYC).", "The learned potential PET-OMat, screening and relaxations of candidate slabs, 3 runs (at most 128 atoms): from 27 s (1 face) to 45 s (8 faces) on 16 vCPUs (AMD EPYC), summing to 1.7 min.", "r²SCAN+rVV10 relaxation in a fixed cell (10 atoms, 16 k-points, cell with vacuum, 4 steps): 18 s on 4 vCPUs (AMD EPYC).", "r²SCAN+rVV10 relaxation in a fixed cell, 9 runs (cell with vacuum): from 9 s (14 atoms, 16 k-points, 2 steps) to 72 s (60 atoms, 6 k-points, 4 steps) on 16 vCPUs (AMD EPYC), summing to 4.6 min.", "r²SCAN+rVV10 single point, 13 runs: from 6 s (2 atoms, 200 k-points) to 38 s (28 atoms, 4 k-points, cell with vacuum) on 4 vCPUs (AMD EPYC), summing to 3.6 min.", "r²SCAN+rVV10 single point, 7 runs (cell with vacuum): from 13 s (44 atoms, 2 k-points) to 60 s (60 atoms, 8 k-points) on 16 vCPUs (AMD EPYC), summing to 3.4 min.", "r²SCAN+rVV10 single point with band energies, 5 runs (cell with vacuum): from 18 s (14 atoms, 25 k-points, bands at 17 k-points) to 2.2 min (60 atoms, 8 k-points, bands at 14 k-points) on 16 vCPUs (AMD EPYC), summing to 4.4 min.", "r²SCAN+rVV10 single point with band energies (2 atoms, 5×5×5 k-mesh, bands at 1 k-point): 5 s on 4 vCPUs (AMD EPYC).", "HSE06 single point with band energies (2 atoms, 5×5×5 k-mesh, bands at 2 k-points): 8 s on 16 vCPUs (Intel Xeon).", "HSE06 single point, 4 runs (cell with vacuum): from 34 s (10 atoms, 9 k-points) to 11 min (28 atoms, 4 k-points) on 16 vCPUs (AMD EPYC), summing to 20 min.", "HSE06 single point (44 atoms, 2 k-points, cell with vacuum): 14 min on 32 vCPUs (AMD EPYC).", "Together these used 17 vCPU-hours.", "These runs were for 5 cuts of its faces together."]}}